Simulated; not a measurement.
{"formula": "Ca2AlNbO6", "space_group": "P2_1/c", "property": "refractive index and optical absorption", "method": {"name": "r²SCAN by independent particles, moved to HSE06's gap, without excitons, local fields, phonons or spin–orbit coupling", "program": "dft", "known_error": "In our tests on 54 crystals with direct gaps over 1.2 eV, it missed the refractive index measured below the gap by 3% on average, while Abbe numbers were about a quarter too high, and absorption near the edge was often only half the measured."}, "notes": ["The onsets share the error of HSE06's gap. In our tests on 35 oxides of early transition metals to which it gave over 4 eV, HSE06's gap was always wider than the measured one, mostly an edge of absorption, by 1.0 eV on average.", "The remaining notes are on the crystal's structure and ground state.", "In a wide-gap oxide of Ti, V, Nb, Ta, Mo or W, the gap in r²SCAN is typically 0 to 15% below the measured edge of absorption, by our tests."], "structure": {"cell": {"a": 5.36, "b": 5.425, "c": 9.296, "beta": 125.08}, "sites": [["Ca", "4e", 0.2414, 0.0368, 0.749], ["Al", "2a", 0, 0, 0], ["Nb", "2d", 0.5, 0, 0.5], ["O", "4e", 0.1698, 0.2171, 0.4626], ["O", "4e", 0.2449, 0.7085, 0.462], ["O", "4e", 0.3171, 0.0164, 0.2449]], "relaxed_in": "r²SCAN", "starting_structure": "a calculated one from the Open Quantum Materials Database"}, "values": {"refractive_index_at_long_wavelengths": 2.03, "electronic_permittivity": 4.13, "refractive_index_at_589_nm": 2.08, "refractive_index_at_589_nm_by_polarisation": {"at 5° from c": 2.07, "along b": 2.08, "nearly perpendicular to the bc plane": 2.09}, "birefringence_at_long_wavelengths": 0.011, "birefringence_at_589_nm": 0.012, "abbe_number": 31, "onset_of_direct_absorption_at_1_per_μm_eV": 5.28, "onset_above_band_gap_eV": 0.18, "onset_of_direct_absorption_at_10_per_μm_eV": 5.45, "direct_absorption_at_589_nm_per_μm": 0, "efficiency_of_an_ideal_solar_cell_0.5_μm_thick_by_direct_absorption_percent": 0.0}, "ground_state": {"method": "r²SCAN", "program": "dft", "energy_above_hull_meV_per_atom": 0, "magnetic_order": "none"}, "notes_on_the_results": {"notes": ["Every transition is moved up by 1.10 eV, which makes the least direct gap 5.17 eV, as in HSE06. The band gap in HSE06 is 5.10 eV, and without phonons nothing is absorbed between the two.", "The transition across r²SCAN's least direct gap, at Γ, is forbidden or nearly so: its Kane energy 2|p|²/m is under 0.01 eV. The first transition at that point whose mean Kane energy is 1 eV or more lies 0.26 eV higher.", "The polarisations' onsets lie close together: their spread, from where one reaches 1 per μm to where all do, is 0.02 eV.", "Up to 12 eV, the mean ε₂, smoothed, has peaks of 9.2 at 6.0 eV and 6.4 at 10.9 eV."]}, "run_times": {"this_property": ["HSE06 single point with band energies (20 atoms, 24 k-points, bands at 3 k-points): 79 s on 16 vCPUs (Intel Xeon).", "r²SCAN single point with independent-particle optics, 2 runs (20 atoms, 72 k-points): 11 s (1 k-point for the optics, 62 empty bands) and 10 min (82 empty bands) on 4 vCPUs (AMD EPYC).", "Together these used 63 vCPU-minutes."]}}